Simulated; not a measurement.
{"property": "binding of a point defect to a dislocation", "host": "GaAs", "host_structure": "zinc-blende", "dislocation": "Frank partial of vacancy type", "burgers_vector": "1/3⟨111⟩, 3.27 Å long", "line": "⟨110⟩", "fault_plane": "{111}", "core": "Ga core", "form": "a bonding that the learned potential proposed, split or spread over 8 Å", "defect": "interstitial F", "series": ["Interstitials at the Frank partial of vacancy type (Ga core) in GaAs, by defect", "Interstitial F at the dislocations of GaAs, by dislocation"], "definition": "The defect's energy in the perfect crystal less that at its best place found at the core, each over the same cell without it, so that a positive value means attraction. The defect is defined by the atoms added and removed, and may take any shape. The main value has the Fermi level at the middle of each method's own gap, and on each side the charge that HSE06 makes stable there, among those found. The cores' own bands keep their filling.", "cell": "A periodic cell of 616 atoms, 16.0 Å long along the line, has two straight dislocations of opposite sign, joined by a ribbon of intrinsic stacking fault. Each lies 18 Å from the nearest other, and the cell was strained to cancel its mean stress, except along the line. The two cores are chemically unlike, and can carry opposite charges, which shifts each one's electrostatic potential. One dislocation takes the defect.", "method": "Plane-wave PAW DFT in our DFT code, at 0 K, with no vibrations or spin–orbit coupling. Every run has a cutoff of 330 eV (the middle of its fade, and below the program's default for many elements), with our DFT code's larger frozen core for As, and Gaussian smearing of 0.01 eV. r²SCAN relaxed the structures, at its own lattice. The values in HSE06 and a dielectric-dependent r²SCAN hybrid (8.6% exact exchange, which is 1/ε∞ in r²SCAN) are single points on those. Each supercell's energy follows our DFT code's search for lower electronic states, magnetic ones included. The reference is a perfect supercell of 576 atoms with the same length along the line. Forces are under 0.02 eV/Å, at the k-point (¼, ¼, ¼). Charged cells have Kumagai and Oba's correction, with r²SCAN's static permittivity (a mean of 13.7), and the two cells are aligned by the potential at the atoms farthest from the cores. A charge counts only where our own test finds its carriers bound to the defect, and not spread through the cell or along a core. A carrier that only a hybrid's own relaxation would trap is missed.", "search": "At the core the learned potential PET-MAD made 96 relaxations, from unlike hollows and other places and from random leaps. At each charge of the main search another learned potential relaxed 76 starts. DFT relaxed 12 structures: the lowest of those, and at other charges its own lowest and some with a bond opened. The perfect crystal was searched likewise, with 8 in DFT.", "known_errors": "This kind of calculation missed its small check against measurements. In Si, r²SCAN binds neutral O 44% and neutral B 90% more strongly than measured, and neutral Au 53% more weakly, though measurements average over sites. A weaker check of sites, mostly against images of nitride alloys, passed with 9 of 10: in eight cases in GaN, AlN and diamond (four from one experiment) r²SCAN puts the solute on the observed side of the core, as its size alone would, and in GaN it picks the dislocation that gathers more Al, but not the one that gathers more Mg. Binding energies in other hosts, and the charge levels, are unchecked. In 15 repeats, a cell with 1.8 times the atoms changed r²SCAN's binding by 0.025 eV (3%) on average, and by up to 0.08 eV (20%) for a charged dopant in GaAs. In 5, a longer line changed it by 0.016 eV (1%) on average. In 29 random cases, two searches from different seeds, one twice as wide and neither with exchanges of atoms, gave main values within 0.05 eV in 25. For a vacancy and an interstitial in SiC they differed by 0.6 and 0.7 eV (19 and 66%). In 6 cases the energy at some charge differed by over 0.1 eV, so the other charges and the levels are less sure. On 67 bindings in 14 semiconductors, r²SCAN in VASP differed by 0.024 eV (2%) on average, and at most by 0.18 eV (43%), for Cu in InP. That leaves out five in which VASP ended in another spin state, and those in which it gave no value. In 58 tests of r²SCAN, PBEsol and RPBE on small cells, these settings gave forces within 0.5% of those at 600 eV with the default cores.", "doubts": ["A charged defect's binding here includes the electrostatic potential of a charged line, which depends on the distance to the other core, and in a real crystal on its screening."], "charge": {"at_the_core": 1, "in_the_perfect_crystal": -1}, "binding_energy_eV": {"r²SCAN": 1.38, "HSE06": 1.47, "dielectric-dependent r²SCAN hybrid": 1.45}, "agreement": "All find attraction. They span 0.09 eV, or 6% of their mean size.", "by_charge": {"+3": {"r²SCAN at the core": "leaves holes in a band", "r²SCAN in the perfect crystal": "not calculated"}, "+1": {"r²SCAN at the core": "2 Ga at 1.92 Å, 0.0 μB", "r²SCAN in the perfect crystal": "1 As + 1 Ga at 1.87–1.95 Å, 0.0 μB, and metastable, as freeing carriers to a band gains 0.08 eV"}, "0": {"r²SCAN at the core": "leaves holes in a band", "r²SCAN in the perfect crystal": "leaves holes in a band"}, "−1": {"r²SCAN at the core": "2 Ga at 2.00 Å, 0.0 μB", "r²SCAN in the perfect crystal": "4 Ga at 2.30–2.33 Å, 0.0 μB", "binding_eV": {"r²SCAN": 1.26, "HSE06": 1.26}}, "−3": {"r²SCAN at the core": "leaves electrons in a band", "r²SCAN in the perfect crystal": "not calculated"}}, "charge_levels": {"about": "Transitions between the charges that count, in eV above the perfect crystal's valence edge, so with no shallow, hydrogen-like ones. HSE06 has only the charges that r²SCAN makes stable, or nearly so, in or near its gap, at the core or in the crystal. The core's are given only within the window in which the clean core stays neutral, as judged by the clean array's bands and by opening a bond to trap two carriers.", "r²SCAN": {"crystal's_gap": 0.96, "in_the_perfect_crystal": "none found", "window": [0.09, 0.85], "at_the_core": {"+1/−1": 0.54}, "binding_eV_with_the_Fermi_level_at_the_window's_ends": [2.16, 1.26]}, "HSE06": {"crystal's_gap": 1.36, "in_the_perfect_crystal": {"+1/−1": 0.23}, "window": [0.1, 1.22], "at_the_core": {"+1/−1": 0.79}, "binding_eV_with_the_Fermi_level_at_the_window's_ends": [2.37, 1.26]}}, "by_place": {"about": "r²SCAN's binding at each unlike place that it relaxed, with the charge −1 there and in the perfect crystal. It leaves out 1 where the defect didn't hold that charge or the other dislocation changed, which may be lower.", "columns": ["x from the core's middle (Å)", "y", "the clean site's volume (% over the crystal's)", "nearest atoms", "binding (eV)"], "rows": [[2.4, -0.1, 6.8, "2 Ga at 2.00 Å", 1.26], [2.4, -0.2, 6.5, "2 Ga at 2.00 Å", 1.21], [3.9, -0.6, 7.8, "1 Ga at 1.93 Å", 0.8], [1.5, -0.7, 3.7, "2 Ga at 1.94–2.07 Å", 0.59]]}, "structures_in_r²SCAN": {"about": "Of the main states. Atoms are given in Å from the guest, with z along the line, and at the core y normal to {111}. The crystal's nearest neighbours are 2.45 Å apart. An interstitial's clean site is the six nearest atoms of the clean cell. A Löwdin charge depends on its basis, and suits only a comparison of the two places.", "clean_core": {"period_ang": 8.02, "in_8.02_ang_of_line": {"rings_of_3_4_5_or_7_atoms": {"4": 2, "5": 7, "7": 6}, "atoms_without_their_four_usual_neighbours": {"As bonded to 5 Ga": 2, "Ga bonded to 3 As and 1 Ga": 6}}, "shortest_and_longest_bonds_ang": {"Ga–As": [2.38, 2.72], "Ga–Ga": [2.4, 2.47]}, "least_and_greatest_bond_angle_deg": [75, 157]}, "at_the_core": {"ang_from_the_core's_middle": 3.1, "side": "level with its middle", "clean_site's_Voronoi_volume_percent_over_the_crystal's": 0.2, "electron's_potential_energy_at_the_clean_site_over_the_far_atoms'_eV": 0.25, "nearest_atoms": "2 Ga at 1.92 Å", "host_atoms_that_moved_over_0.3_bonds": 0, "Lowdin_charge_e": -0.46, "moment_added_to_the_cell_muB": 0.0, "charge_correction_eV": 0.05, "atoms": ["F 0.00 0.00 0.00", "Ga -0.04 0.18 1.91", "Ga -0.04 0.18 -1.91", "As 1.94 -1.20 -2.07", "As 1.94 -1.21 2.08", "As -2.32 -0.54 -2.06", "As -2.32 -0.54 2.06", "As 0.11 2.54 2.03", "As 0.11 2.54 -2.06", "Ga 3.24 -0.70 0.00", "Ga -3.37 0.28 0.00", "Ga -0.99 3.34 -0.01", "As -0.90 -3.60 0.01", "As 3.51 1.80 -0.01", "Ga 0.88 -3.39 2.04", "Ga 0.88 -3.39 -2.05", "Ga -2.28 -2.93 -2.01", "Ga -2.28 -2.93 2.02", "As -3.32 2.69 -0.01", "Ga 2.52 2.85 2.01", "Ga 2.52 2.85 -2.03"]}, "in_the_perfect_crystal": {"nearest_atoms": "4 Ga at 2.30–2.33 Å", "host_atoms_that_moved_over_0.3_bonds": 0, "Lowdin_charge_e": -0.52, "moment_added_to_the_cell_muB": 0.0, "charge_correction_eV": 0.06, "atoms": ["F 0.00 0.00 0.00", "Ga -2.17 -0.77 0.00", "Ga 0.01 2.32 0.00", "Ga 1.10 -0.78 -1.90", "Ga 1.10 -0.78 1.90", "As -2.37 1.68 0.00", "As -1.18 -1.68 -2.06", "As -1.18 -1.68 2.06", "As 1.20 1.68 -2.05", "As 1.20 1.68 2.06", "As 2.38 -1.68 0.00"]}}, "run_times": ["r²SCAN relaxation of the host alone in the dipole's cell, with a search for lower electronic states, in our DFT code (616 atoms): 56 s on one H200.", "a search of a defect's sites and shapes, with the learned potential PET-MAD, 2 runs (576 to 616 atoms): 275 to 459 s each on 16 vCPUs (AMD EPYC).", "r²SCAN relaxation of the defect in the dipole's cell, with a search for lower electronic states, in our DFT code, 12 runs (617 atoms): 56 to 131 s each on one H100.", "relaxations with a learned potential, and not DFT, 10 runs (577 to 617 atoms): 7 to 24 s each on one shared H100.", "HSE06 single point of the defect in the dipole's cell, with a search for lower electronic states, in our DFT code, 2 runs (617 atoms): 134 s each on one H100.", "HSE06 single point of the host alone in the dipole's cell, with a search for lower electronic states, in our DFT code (616 atoms): 108 s on one H200.", "r²SCAN relaxation of carriers that the clean core traps, in the dipole's cell, with a search for lower electronic states, in our DFT code, 2 runs (616 atoms): 59 to 102 s each on one H200.", "HSE06 single point of carriers that the clean core traps, in the dipole's cell, with a search for lower electronic states, in our DFT code (616 atoms): 102 s on one H200.", "dielectric-dependent r²SCAN hybrid single point of the defect in the dipole's cell, with a search for lower electronic states, in our DFT code (617 atoms): 160 s on one H100.", "dielectric-dependent r²SCAN hybrid single point of the host alone in the dipole's cell, with a search for lower electronic states, in our DFT code (616 atoms): 134 s on one H200.", "r²SCAN relaxation of the host alone in the perfect supercell, with a search for lower electronic states, in our DFT code (576 atoms): 41 s on one H100.", "r²SCAN relaxation of the defect in the perfect supercell, with a search for lower electronic states, in our DFT code, 8 runs (577 atoms): 47 to 129 s each on one H100.", "HSE06 single point of the defect in the perfect supercell, with a search for lower electronic states, in our DFT code, 2 runs (577 atoms): 102 to 110 s each on one H100.", "HSE06 single point of the host alone in the perfect supercell, with a search for lower electronic states, in our DFT code (576 atoms): 87 s on one H200.", "dielectric-dependent r²SCAN hybrid single point of the defect in the perfect supercell, with a search for lower electronic states, in our DFT code (577 atoms): 133 s on one H100.", "dielectric-dependent r²SCAN hybrid single point of the host alone in the perfect supercell, with a search for lower electronic states, in our DFT code (576 atoms): 114 s on one H200."]}